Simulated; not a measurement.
{"fragment": "Rh(cyclo[CCHCHCHCH])", "formula": "RhC5H4", "face": "Rh(111)", "about": "Part of a network of reactions for the thermal atomic layer deposition of Rh on itself. The slab was cut from the crystal at rev-vdW-DF2's lattice (a = 3.811 Å), and is 6.6 Å thick, with its lowest 50% of atoms held. In rev-vdW-DF2's tests of this slab with Cl, CO and an adatom, a finer k-mesh than the energies' moved an energy of adsorption by up to 0.01 eV (0.6%), a wider cell (where the site was the same) by 0.04 eV (2.1%), and more held layers by 0.06 eV (3.0%), where the percentages are of those energies' mean size. The clean slab has no moment in rev-vdW-DF2, but r²SCAN+rVV10 has a magnetic state that is 3 meV an atom lower, which isn't used.", "method": "Plane-wave PAW DFT. rev-vdW-DF2 made the structures and vibrations, from starts that learned potentials proposed, and r²SCAN+rVV10, optB88-vdW and RPBE are single points on those structures. optB88-vdW is close kin to rev-vdW-DF2, so their agreement shows little, and RPBE has no dispersion, so it binds large fragments too weakly. A star marks what is adsorbed. Each fragment is alone in its cell on a clean face, where a film that grows is crowded and rough. Energies are electronic, with no zero-point energy unless they say so. The slab is Rh64, with its lowest 32 atoms held, in a cell of 1.01 nm² by 25 Å, with a dipole correction. Its k-mesh is 2×2 shifted for structures and 3×3 shifted for energies, which are extrapolated from a Gaussian smearing of 0.2 eV. Each energy had a search for lower electronic states. rev-vdW-DF2's also tested for a magnet, and the other methods have spin only where it found one. Free molecules and solids were relaxed in rev-vdW-DF2 too, in cells and meshes of their own, and each method has one cutoff for them and the slab. Atoms count as bonded within 1.22 times the sum of their covalent radii plus 0.1 Å, and hollows of different stacking aren't told apart. Wavenumbers are with the slab held still, so by the reduced mass the stretch of a bond to one of its atoms is too low, by up to about half where that atom is much the lighter.", "search": "The learned potential PET-MAD relaxed 64 starts, which were made by docking it at random sites. It then tried 32 changes to the lowest. Another learned potential relaxed 96 more starts. DFT relaxed 3 of the proposed structures.", "known_errors": ["Against 9 binding energies of H, O and small molecules on Ru, Rh and Ir, derived from measurements, the mean absolute error was 0.33 eV (29% of the mean size) in rev-vdW-DF2, 0.49 (43%) in r²SCAN+rVV10, 0.33 (29%) in optB88-vdW and 0.29 (25%) in RPBE. In rev-vdW-DF2, all of them were too strong. RPBE's error is mostly that of NH₃ and two alkanes, which it binds too weakly or not at all. In rev-vdW-DF2, 7 differences between them of over 0.2 eV (0.61 on average) were 25% off, and 100% had the right sign. So rev-vdW-DF2 missed our pass mark (0.2 eV and 25%, with differences under 50% off and 85% right in sign). Trends between faces are barely tested. No measured case had a halogen, a precursor or a large ligand, or was on Mo or a compound.", "In all 26 whole reactions that were checked against tabulated enthalpies (of metal halides, carbonyls and RuO₄), all four methods put the way from the gaseous precursor to the film too far uphill, by a mean 1.6 to 1.9 eV a molecule (47% to 57% of the mean size). Their spread doesn't show this error, and how it's shared among the steps is unknown.", "A random 75 early fragments were searched again, about three times as hard and from another seed. In rev-vdW-DF2 that found a state over 0.1 eV lower (3% of a mean formation energy) in 6 of them, by at most 0.8 eV. The larger ones among them had had about 50 to 65 starts on PET-MAD, where later ones have 112."], "first_starts_that_became_something_else_on_PET-MAD": {"Rh(CHCHCHCHC)*": 2}, "formation_energy_eV": {"reaction": "Rh(solid) + 5 CH4(g) → Rh(cyclo[CCHCHCHCH])* + 8 H2(g)", "rev-vdW-DF2": 5.52, "r²SCAN+rVV10": 6.02, "optB88-vdW": 5.56, "RPBE": 7.24, "range": "1.72 eV, 28% of their mean size (0.50 eV without RPBE)", "signs": "agree"}, "in_rev-vdW-DF2": {"bonded": "Rh to 3 Rh; C to 1 Rh (×5)", "bonds_to_the_slab_Å": {"Rh1–Rh(s)": [2.55, 2.56, 2.58], "C2–Rh(s)": [2.06], "C3–Rh(s)": [2.21], "C5–Rh(s)": [2.19], "C7–Rh(s)": [2.19], "C9–Rh(s)": [2.21]}, "own_bonds_Å": {"Rh1–C2": 1.99, "C2–C3": 1.49, "C3–C5": 1.44, "C5–C7": 1.48, "C2–C9": 1.49, "C7–C9": 1.44}, "bader_charge_e": -0.17, "bader_charges_e": {"Rh1": 0.12, "C2": -0.18, "C3": -0.1, "C5": -0.09, "C7": -0.09, "C9": -0.1}, "work_function_eV": {"clean": 5.43, "with_it": 4.45}, "d_band_centre_of_the_bonded_atoms_when_clean_eV": -1.77, "largest_move_of_a_slab_atom_Å": 0.19, "wavenumbers_cm-1": "85 92 123 171 217 265 318 352 389 570 599 742 766 768 773 842 863 926 982 984 1036 1081 1216 1263 1301 1330 3066 3067 3086 3096", "poses_and_their_eV_above_it_on_the_structures_mesh": [["Rh to 3 Rh; C to 1 Rh (×5)", 0.0], ["Rh to 3 Rh; C to 1 Rh (×5)", 0.07], ["Rh to 3 Rh; C to 1 Rh", 0.66]], "structure_Å": "Rh1 0.00 0.00 2.04; C2 1.72 1.00 1.99; C3 3.08 0.41 2.13; H4 3.26 -0.61 2.47; C5 4.04 1.48 2.25; H6 5.03 1.38 2.70; C7 3.30 2.76 2.25; H8 3.71 3.66 2.70; C9 1.90 2.46 2.13; H10 1.10 3.13 2.48; Rh(s) 1.34 0.77 -0.02; Rh(s) -1.37 0.80 0.05; Rh(s) 0.02 -1.60 0.05; Rh(s) 4.07 0.76 0.19; Rh(s) 2.70 3.13 0.19"}, "notes_on_the_results": {"doubts": ["It has a ring that lies on the slab, and holds its Rh by only one carbon, so it's well on the way to splitting."]}, "run_times": ["a search for a fragment's poses with the learned potential PET-MAD (74 atoms): 256 s on 16 vCPUs (AMD EPYC).", "relaxations with a learned potential, and not DFT (74 atoms): 30 s on one shared H100.", "rev-vdW-DF2 relaxation of a slab, 4 runs (64 to 74 atoms): 27 to 138 s each on 16 vCPUs (AMD EPYC).", "rev-vdW-DF2 single point on a slab, with a search for lower electronic states, 3 runs (64 to 74 atoms): 18 to 264 s each on 16 vCPUs (AMD EPYC).", "r²SCAN+rVV10 single point on a slab, with a search for lower electronic states, 2 runs (64 to 74 atoms): 101 to 124 s each on 16 vCPUs (AMD EPYC).", "optB88-vdW single point on a slab, with a search for lower electronic states, 2 runs (64 to 74 atoms): 40 to 49 s each on 16 vCPUs (AMD EPYC).", "RPBE single point on a slab, with a search for lower electronic states, 2 runs (64 to 74 atoms): 29 to 38 s each on 16 vCPUs (AMD EPYC).", "rev-vdW-DF2 force constants of an adsorbate by finite differences in the DFT code, 2 runs (74 atoms): 404 to 587 s each on 16 vCPUs (AMD EPYC)."]}